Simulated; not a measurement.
{"series": "On ScF₃(100) at its fivefold site, one Sc atom takes one Cl after another", "what_changes": "their number", "about": "These values are gathered from the members' own records, and the series may have further members that aren't given here. A pair of members is compared in the methods that have both. The methods disagree on it if two put it in opposite orders, each by more than any stated margin, and it's otherwise too close to tell if one is within that margin. Signs are counted likewise. A percentage is null where the mean size is within the margin. Agreement between methods doesn't show that they're right.", "quantities": [{"quantity": "the energy to take up the last ligand from its acid, in eV", "methods_and_checks": ["A model of a step in thermal atomic layer etching. Materials and reagents are varied systematically, so this pair needn't be a known or workable etch. Each value is the energy of its equation's right side less the left, so a large positive one is a very unfavourable step. What isn't in square brackets is a gas. Each gas is the one written molecule, though some would condense or form dimers, as those of Al and Ga do strongly. Plane-wave PAW DFT, with no zero-point terms. Learned potentials proposed the structures, r²SCAN+rVV10 converged them, and any other method is a single point on those. RPBE has no dispersion term, so can put a state that dispersion binds, as it does a large adsorbed molecule, far too high. This sort missed our check against the temperatures at which chlorosilanes and TiCl₄ begin to etch fluoride powders, which tests only an order. Over 17 cases, the energy of an atom's whole removal from one flat face in r²SCAN+rVV10 put 28 of 38 like pairs (74%) in the measured order, where the mark was 75% and chance gives 50%. Those cases rest on seven slabs, and no other ligand or sort of surface was tested. With two or more ligands on the atom, one search alone can miss a far lower form. "], "members": [{"member": "1", "note": "[surface] + HCl → [Sc with 1 Cl] + HF. Its own record lists a doubt.", "r²SCAN+rVV10": 0.04, "HSE06-D3(BJ)": 0.04, "rev-vdW-DF2": 0.13, "RPBE": 0.32, "ωB97M-V": -0.02}, {"member": "2", "note": "[Sc with 1 Cl] + HCl → [Sc with 2 Cl] + HF. Its own record lists a doubt.", "r²SCAN+rVV10": 0.07, "HSE06-D3(BJ)": 0.1, "rev-vdW-DF2": 0.23, "RPBE": 0.62, "ωB97M-V": 0.06}, {"member": "3", "note": "[Sc with 2 Cl] + HCl → [Sc with 3 Cl] + HF. By a learned potential, the surface with 3 Cl on its Sc atom and 3 F fewer is metastable by about 0.4 eV. Its own record lists a doubt.", "r²SCAN+rVV10": 0.47, "HSE06-D3(BJ)": 0.5, "rev-vdW-DF2": 0.58, "RPBE": 0.94, "ωB97M-V": 0.45}], "agreement": {"margin": 0.03, "all methods but RPBE": {"on_each_member's_sign": {"agree": 2, "disagree": 0, "too_close_to_tell": 1}, "on_each_pair's_order": {"agree": 2, "disagree": 0, "too_close_to_tell": 1}}, "all methods": {"on_each_member's_sign": {"agree": 2, "disagree": 0, "too_close_to_tell": 1}, "on_each_pair's_order": {"agree": 2, "disagree": 0, "too_close_to_tell": 1}}, "HSE06-D3(BJ) against r²SCAN+rVV10": {"on_each_member's_sign": {"agree": 3, "disagree": 0}, "on_each_pair's_order": {"agree": 2, "disagree": 0, "too_close_to_tell": 1}, "mean_difference": 0.02, "mean_absolute_difference_as_percent_of_the_mean_size": 10.3, "mean_absolute_difference_in_changes_between_members_as_percent_of_their_mean_size": 7.0}, "rev-vdW-DF2 against r²SCAN+rVV10": {"on_each_member's_sign": {"agree": 3, "disagree": 0}, "on_each_pair's_order": {"agree": 2, "disagree": 0, "too_close_to_tell": 1}, "mean_difference": 0.12, "mean_absolute_difference_as_percent_of_the_mean_size": 62.1, "mean_absolute_difference_in_changes_between_members_as_percent_of_their_mean_size": 16.3}, "ωB97M-V against r²SCAN+rVV10": {"on_each_member's_sign": {"agree": 2, "disagree": 0, "too_close_to_tell": 1}, "on_each_pair's_order": {"agree": 2, "disagree": 0, "too_close_to_tell": 1}, "mean_difference": -0.03, "mean_absolute_difference_as_percent_of_the_mean_size": 15.5, "mean_absolute_difference_in_changes_between_members_as_percent_of_their_mean_size": 11.6}, "RPBE against r²SCAN+rVV10": {"on_each_member's_sign": {"agree": 3, "disagree": 0}, "on_each_pair's_order": {"agree": 2, "disagree": 0, "too_close_to_tell": 1}, "mean_difference": 0.433, "mean_absolute_difference_as_percent_of_the_mean_size": 224.1, "mean_absolute_difference_in_changes_between_members_as_percent_of_their_mean_size": 62.8}}}, {"quantity": "the energy for the atom to leave with its ligands, in eV", "methods_and_checks": ["A model of a step in thermal atomic layer etching. Materials and reagents are varied systematically, so this pair needn't be a known or workable etch. Each value is the energy of its equation's right side less the left, so a large positive one is a very unfavourable step. What isn't in square brackets is a gas. Each gas is the one written molecule, though some would condense or form dimers, as those of Al and Ga do strongly. Plane-wave PAW DFT, with no zero-point terms. Learned potentials proposed the structures, r²SCAN+rVV10 converged them, and any other method is a single point on those. RPBE has no dispersion term, so can put a state that dispersion binds, as it does a large adsorbed molecule, far too high. This sort missed our check against the temperatures at which chlorosilanes and TiCl₄ begin to etch fluoride powders, which tests only an order. Over 17 cases, the energy of an atom's whole removal from one flat face in r²SCAN+rVV10 put 28 of 38 like pairs (74%) in the measured order, where the mark was 75% and chance gives 50%. Those cases rest on seven slabs, and no other ligand or sort of surface was tested. With two or more ligands on the atom, one search alone can miss a far lower form. "], "members": [{"member": "1", "note": "[Sc with 1 Cl] → [vacancy] + ScF₂Cl. In r²SCAN+rVV10 the vacancy can heal by 0.5 eV. Its own record lists a doubt.", "r²SCAN+rVV10": 5.1, "HSE06-D3(BJ)": 5.54, "rev-vdW-DF2": 4.81, "RPBE": 4.39, "ωB97M-V": 5.21}, {"member": "2", "note": "[Sc with 2 Cl] → [vacancy] + ScFCl₂. In r²SCAN+rVV10 the vacancy can heal by 0.5 eV. Its own record lists a doubt.", "r²SCAN+rVV10": 5.17, "HSE06-D3(BJ)": 5.52, "rev-vdW-DF2": 4.75, "RPBE": 3.94, "ωB97M-V": 5.29}, {"member": "3", "note": "[Sc with 3 Cl] → [vacancy] + ScCl₃. By a learned potential, the surface with 3 Cl on its Sc atom and 3 F fewer is metastable by about 0.4 eV. In r²SCAN+rVV10 the vacancy can heal by 0.5 eV. Its own record lists a doubt.", "r²SCAN+rVV10": 4.86, "HSE06-D3(BJ)": 5.12, "rev-vdW-DF2": 4.36, "RPBE": 3.2, "ωB97M-V": 5.0}], "agreement": {"margin": 0.03, "all methods but RPBE": {"on_each_member's_sign": {"agree": 3, "disagree": 0}, "on_each_pair's_order": {"agree": 2, "disagree": 1}}, "all methods": {"on_each_member's_sign": {"agree": 3, "disagree": 0}, "on_each_pair's_order": {"agree": 2, "disagree": 1}}, "HSE06-D3(BJ) against r²SCAN+rVV10": {"on_each_member's_sign": {"agree": 3, "disagree": 0}, "on_each_pair's_order": {"agree": 2, "disagree": 0, "too_close_to_tell": 1}, "mean_difference": 0.35, "mean_absolute_difference_as_percent_of_the_mean_size": 6.9, "mean_absolute_difference_in_changes_between_members_as_percent_of_their_mean_size": 58.1}, "rev-vdW-DF2 against r²SCAN+rVV10": {"on_each_member's_sign": {"agree": 3, "disagree": 0}, "on_each_pair's_order": {"agree": 2, "disagree": 1}, "mean_difference": -0.403, "mean_absolute_difference_as_percent_of_the_mean_size": 8.0, "mean_absolute_difference_in_changes_between_members_as_percent_of_their_mean_size": 67.7}, "ωB97M-V against r²SCAN+rVV10": {"on_each_member's_sign": {"agree": 3, "disagree": 0}, "on_each_pair's_order": {"agree": 3, "disagree": 0}, "mean_difference": 0.123, "mean_absolute_difference_as_percent_of_the_mean_size": 2.4, "mean_absolute_difference_in_changes_between_members_as_percent_of_their_mean_size": 9.7}, "RPBE against r²SCAN+rVV10": {"on_each_member's_sign": {"agree": 3, "disagree": 0}, "on_each_pair's_order": {"agree": 2, "disagree": 1}, "mean_difference": -1.2, "mean_absolute_difference_as_percent_of_the_mean_size": 23.8, "mean_absolute_difference_in_changes_between_members_as_percent_of_their_mean_size": 306.5}}}, {"quantity": "the energy of the whole removal from this site, in eV", "methods_and_checks": ["A model of a step in thermal atomic layer etching. Materials and reagents are varied systematically, so this pair needn't be a known or workable etch. Each value is the energy of its equation's right side less the left, so a large positive one is a very unfavourable step. What isn't in square brackets is a gas. Each gas is the one written molecule, though some would condense or form dimers, as those of Al and Ga do strongly. Plane-wave PAW DFT, with no zero-point terms. Learned potentials proposed the structures, r²SCAN+rVV10 converged them, and any other method is a single point on those. RPBE has no dispersion term, so can put a state that dispersion binds, as it does a large adsorbed molecule, far too high. This sort missed our check against the temperatures at which chlorosilanes and TiCl₄ begin to etch fluoride powders, which tests only an order. Over 17 cases, the energy of an atom's whole removal from one flat face in r²SCAN+rVV10 put 28 of 38 like pairs (74%) in the measured order, where the mark was 75% and chance gives 50%. Those cases rest on seven slabs, and no other ligand or sort of surface was tested. With two or more ligands on the atom, one search alone can miss a far lower form. "], "members": [{"member": "1", "note": "[surface] + HCl → [vacancy] + ScF₂Cl + HF. In r²SCAN+rVV10 the vacancy can heal by 0.5 eV. Its own record lists a doubt.", "r²SCAN+rVV10": 5.14, "HSE06-D3(BJ)": 5.58, "rev-vdW-DF2": 4.94, "RPBE": 4.71, "ωB97M-V": 5.19}, {"member": "2", "note": "[surface] + 2 HCl → [vacancy] + ScFCl₂ + 2 HF. In r²SCAN+rVV10 the vacancy can heal by 0.5 eV. Its own record lists a doubt.", "r²SCAN+rVV10": 5.28, "HSE06-D3(BJ)": 5.66, "rev-vdW-DF2": 5.11, "RPBE": 4.88, "ωB97M-V": 5.33}, {"member": "3", "note": "[surface] + 3 HCl → [vacancy] + ScCl₃ + 3 HF. In r²SCAN+rVV10 the vacancy can heal by 0.5 eV. Its own record lists a doubt.", "r²SCAN+rVV10": 5.43, "HSE06-D3(BJ)": 5.75, "rev-vdW-DF2": 5.31, "RPBE": 5.08, "ωB97M-V": 5.5}], "agreement": {"margin": 0.03, "all methods but RPBE": {"on_each_member's_sign": {"agree": 3, "disagree": 0}, "on_each_pair's_order": {"agree": 3, "disagree": 0}}, "all methods": {"on_each_member's_sign": {"agree": 3, "disagree": 0}, "on_each_pair's_order": {"agree": 3, "disagree": 0}}, "HSE06-D3(BJ) against r²SCAN+rVV10": {"on_each_member's_sign": {"agree": 3, "disagree": 0}, "on_each_pair's_order": {"agree": 3, "disagree": 0}, "mean_difference": 0.38, "mean_absolute_difference_as_percent_of_the_mean_size": 7.2, "mean_absolute_difference_in_changes_between_members_as_percent_of_their_mean_size": 41.4}, "rev-vdW-DF2 against r²SCAN+rVV10": {"on_each_member's_sign": {"agree": 3, "disagree": 0}, "on_each_pair's_order": {"agree": 3, "disagree": 0}, "mean_difference": -0.163, "mean_absolute_difference_as_percent_of_the_mean_size": 3.1, "mean_absolute_difference_in_changes_between_members_as_percent_of_their_mean_size": 27.6}, "ωB97M-V against r²SCAN+rVV10": {"on_each_member's_sign": {"agree": 3, "disagree": 0}, "on_each_pair's_order": {"agree": 3, "disagree": 0}, "mean_difference": 0.0567, "mean_absolute_difference_as_percent_of_the_mean_size": 1.1, "mean_absolute_difference_in_changes_between_members_as_percent_of_their_mean_size": 6.9}, "RPBE against r²SCAN+rVV10": {"on_each_member's_sign": {"agree": 3, "disagree": 0}, "on_each_pair's_order": {"agree": 3, "disagree": 0}, "mean_difference": -0.393, "mean_absolute_difference_as_percent_of_the_mean_size": 7.4, "mean_absolute_difference_in_changes_between_members_as_percent_of_their_mean_size": 27.6}}}, {"quantity": "the energy of the whole removal from the bulk crystal, in eV", "methods_and_checks": ["A model of a step in thermal atomic layer etching. Materials and reagents are varied systematically, so this pair needn't be a known or workable etch. Each value is the energy of its equation's right side less the left, so a large positive one is a very unfavourable step. What isn't in square brackets is a gas. Each gas is the one written molecule, though some would condense or form dimers, as those of Al and Ga do strongly. Plane-wave PAW DFT, with no zero-point terms. Learned potentials proposed the structures, r²SCAN+rVV10 converged them, and any other method is a single point on those. RPBE has no dispersion term, so can put a state that dispersion binds, as it does a large adsorbed molecule, far too high. This sort missed our check against the temperatures at which chlorosilanes and TiCl₄ begin to etch fluoride powders, which tests only an order. Over 17 cases, the energy of an atom's whole removal from one flat face in r²SCAN+rVV10 put 28 of 38 like pairs (74%) in the measured order, where the mark was 75% and chance gives 50%. Those cases rest on seven slabs, and no other ligand or sort of surface was tested. With two or more ligands on the atom, one search alone can miss a far lower form. "], "members": [{"member": "1", "note": "[Sc's share of the crystal] + HCl → ScF₂Cl + HF. Its own record lists a doubt.", "r²SCAN+rVV10": 3.86, "HSE06-D3(BJ)": 3.75, "rev-vdW-DF2": 3.43, "RPBE": 2.62, "ωB97M-V": 3.89}, {"member": "2", "note": "[Sc's share of the crystal] + 2 HCl → ScFCl₂ + 2 HF. Its own record lists a doubt.", "r²SCAN+rVV10": 4.0, "HSE06-D3(BJ)": 3.83, "rev-vdW-DF2": 3.6, "RPBE": 2.79, "ωB97M-V": 4.03}, {"member": "3", "note": "[Sc's share of the crystal] + 3 HCl → ScCl₃ + 3 HF. Its own record lists a doubt.", "r²SCAN+rVV10": 4.16, "HSE06-D3(BJ)": 3.92, "rev-vdW-DF2": 3.79, "RPBE": 2.99, "ωB97M-V": 4.2}], "agreement": {"margin": 0.03, "all methods but RPBE": {"on_each_member's_sign": {"agree": 3, "disagree": 0}, "on_each_pair's_order": {"agree": 3, "disagree": 0}}, "all methods": {"on_each_member's_sign": {"agree": 3, "disagree": 0}, "on_each_pair's_order": {"agree": 3, "disagree": 0}}, "HSE06-D3(BJ) against r²SCAN+rVV10": {"on_each_member's_sign": {"agree": 3, "disagree": 0}, "on_each_pair's_order": {"agree": 3, "disagree": 0}, "mean_difference": -0.173, "mean_absolute_difference_as_percent_of_the_mean_size": 4.3, "mean_absolute_difference_in_changes_between_members_as_percent_of_their_mean_size": 43.3}, "rev-vdW-DF2 against r²SCAN+rVV10": {"on_each_member's_sign": {"agree": 3, "disagree": 0}, "on_each_pair's_order": {"agree": 3, "disagree": 0}, "mean_difference": -0.4, "mean_absolute_difference_as_percent_of_the_mean_size": 10.0, "mean_absolute_difference_in_changes_between_members_as_percent_of_their_mean_size": 20.0}, "ωB97M-V against r²SCAN+rVV10": {"on_each_member's_sign": {"agree": 3, "disagree": 0}, "on_each_pair's_order": {"agree": 3, "disagree": 0}, "mean_difference": 0.0333, "mean_absolute_difference_as_percent_of_the_mean_size": 0.8, "mean_absolute_difference_in_changes_between_members_as_percent_of_their_mean_size": 3.3}, "RPBE against r²SCAN+rVV10": {"on_each_member's_sign": {"agree": 3, "disagree": 0}, "on_each_pair's_order": {"agree": 3, "disagree": 0}, "mean_difference": -1.21, "mean_absolute_difference_as_percent_of_the_mean_size": 30.1, "mean_absolute_difference_in_changes_between_members_as_percent_of_their_mean_size": 23.3}}}, {"quantity": "the energy to take up the last ligand from another reagent, in eV", "methods_and_checks": ["A model of a step in thermal atomic layer etching. Materials and reagents are varied systematically, so this pair needn't be a known or workable etch. Each value is the energy of its equation's right side less the left, so a large positive one is a very unfavourable step. What isn't in square brackets is a gas. Each gas is the one written molecule, though some would condense or form dimers, as those of Al and Ga do strongly. Plane-wave PAW DFT, with no zero-point terms. Learned potentials proposed the structures, r²SCAN+rVV10 converged them, and any other method is a single point on those. RPBE has no dispersion term, so can put a state that dispersion binds, as it does a large adsorbed molecule, far too high. This sort missed our check against the temperatures at which chlorosilanes and TiCl₄ begin to etch fluoride powders, which tests only an order. Over 17 cases, the energy of an atom's whole removal from one flat face in r²SCAN+rVV10 put 28 of 38 like pairs (74%) in the measured order, where the mark was 75% and chance gives 50%. Those cases rest on seven slabs, and no other ligand or sort of surface was tested. With two or more ligands on the atom, one search alone can miss a far lower form. "], "members": [{"member": "1", "note": "[surface] + SiCl₄ → [Sc with 1 Cl] + SiFCl₃. Its own record lists a doubt.", "r²SCAN+rVV10": -0.5, "HSE06-D3(BJ)": -0.39, "rev-vdW-DF2": -0.35, "RPBE": -0.14, "ωB97M-V": -0.54}, {"member": "2", "note": "[Sc with 1 Cl] + SiCl₄ → [Sc with 2 Cl] + SiFCl₃. Its own record lists a doubt.", "r²SCAN+rVV10": -0.48, "HSE06-D3(BJ)": -0.34, "rev-vdW-DF2": -0.25, "RPBE": 0.16, "ωB97M-V": -0.46}, {"member": "3", "note": "[Sc with 2 Cl] + SiCl₄ → [Sc with 3 Cl] + SiFCl₃. By a learned potential, the surface with 3 Cl on its Sc atom and 3 F fewer is metastable by about 0.4 eV. Its own record lists a doubt.", "r²SCAN+rVV10": -0.08, "HSE06-D3(BJ)": 0.06, "rev-vdW-DF2": 0.1, "RPBE": 0.47, "ωB97M-V": -0.07}], "agreement": {"margin": 0.03, "all methods but RPBE": {"on_each_member's_sign": {"agree": 2, "disagree": 1}, "on_each_pair's_order": {"agree": 2, "disagree": 0, "too_close_to_tell": 1}}, "all methods": {"on_each_member's_sign": {"agree": 1, "disagree": 2}, "on_each_pair's_order": {"agree": 2, "disagree": 0, "too_close_to_tell": 1}}, "HSE06-D3(BJ) against r²SCAN+rVV10": {"on_each_member's_sign": {"agree": 2, "disagree": 1}, "on_each_pair's_order": {"agree": 2, "disagree": 0, "too_close_to_tell": 1}, "mean_difference": 0.13, "mean_absolute_difference_as_percent_of_the_mean_size": 36.8, "mean_absolute_difference_in_changes_between_members_as_percent_of_their_mean_size": 7.1}, "rev-vdW-DF2 against r²SCAN+rVV10": {"on_each_member's_sign": {"agree": 2, "disagree": 1}, "on_each_pair's_order": {"agree": 2, "disagree": 0, "too_close_to_tell": 1}, "mean_difference": 0.187, "mean_absolute_difference_as_percent_of_the_mean_size": 52.8, "mean_absolute_difference_in_changes_between_members_as_percent_of_their_mean_size": 19.0}, "ωB97M-V against r²SCAN+rVV10": {"on_each_member's_sign": {"agree": 3, "disagree": 0}, "on_each_pair's_order": {"agree": 2, "disagree": 0, "too_close_to_tell": 1}, "mean_difference": -0.00333, "mean_absolute_difference_as_percent_of_the_mean_size": 6.6, "mean_absolute_difference_in_changes_between_members_as_percent_of_their_mean_size": 14.3}, "RPBE against r²SCAN+rVV10": {"on_each_member's_sign": {"agree": 1, "disagree": 2}, "on_each_pair's_order": {"agree": 2, "disagree": 0, "too_close_to_tell": 1}, "mean_difference": 0.517, "mean_absolute_difference_as_percent_of_the_mean_size": 146.2, "mean_absolute_difference_in_changes_between_members_as_percent_of_their_mean_size": 66.7}}}, {"quantity": "the energy of the whole removal from this site by that reagent, in eV", "methods_and_checks": ["A model of a step in thermal atomic layer etching. Materials and reagents are varied systematically, so this pair needn't be a known or workable etch. Each value is the energy of its equation's right side less the left, so a large positive one is a very unfavourable step. What isn't in square brackets is a gas. Each gas is the one written molecule, though some would condense or form dimers, as those of Al and Ga do strongly. Plane-wave PAW DFT, with no zero-point terms. Learned potentials proposed the structures, r²SCAN+rVV10 converged them, and any other method is a single point on those. RPBE has no dispersion term, so can put a state that dispersion binds, as it does a large adsorbed molecule, far too high. This sort missed our check against the temperatures at which chlorosilanes and TiCl₄ begin to etch fluoride powders, which tests only an order. Over 17 cases, the energy of an atom's whole removal from one flat face in r²SCAN+rVV10 put 28 of 38 like pairs (74%) in the measured order, where the mark was 75% and chance gives 50%. Those cases rest on seven slabs, and no other ligand or sort of surface was tested. With two or more ligands on the atom, one search alone can miss a far lower form. "], "members": [{"member": "1", "note": "[surface] + SiCl₄ → [vacancy] + ScF₂Cl + SiFCl₃. In r²SCAN+rVV10 the vacancy can heal by 0.5 eV. Its own record lists a doubt.", "r²SCAN+rVV10": 4.6, "HSE06-D3(BJ)": 5.15, "rev-vdW-DF2": 4.46, "RPBE": 4.25, "ωB97M-V": 4.67}, {"member": "2", "note": "[surface] + 2 SiCl₄ → [vacancy] + ScFCl₂ + 2 SiFCl₃. In r²SCAN+rVV10 the vacancy can heal by 0.5 eV. Its own record lists a doubt.", "r²SCAN+rVV10": 4.19, "HSE06-D3(BJ)": 4.79, "rev-vdW-DF2": 4.16, "RPBE": 3.96, "ωB97M-V": 4.29}, {"member": "3", "note": "[surface] + 3 SiCl₄ → [vacancy] + ScCl₃ + 3 SiFCl₃. In r²SCAN+rVV10 the vacancy can heal by 0.5 eV. Its own record lists a doubt.", "r²SCAN+rVV10": 3.8, "HSE06-D3(BJ)": 4.45, "rev-vdW-DF2": 3.87, "RPBE": 3.69, "ωB97M-V": 3.93}], "agreement": {"margin": 0.03, "all methods but RPBE": {"on_each_member's_sign": {"agree": 3, "disagree": 0}, "on_each_pair's_order": {"agree": 3, "disagree": 0}}, "all methods": {"on_each_member's_sign": {"agree": 3, "disagree": 0}, "on_each_pair's_order": {"agree": 3, "disagree": 0}}, "HSE06-D3(BJ) against r²SCAN+rVV10": {"on_each_member's_sign": {"agree": 3, "disagree": 0}, "on_each_pair's_order": {"agree": 3, "disagree": 0}, "mean_difference": 0.6, "mean_absolute_difference_as_percent_of_the_mean_size": 14.3, "mean_absolute_difference_in_changes_between_members_as_percent_of_their_mean_size": 12.5}, "rev-vdW-DF2 against r²SCAN+rVV10": {"on_each_member's_sign": {"agree": 3, "disagree": 0}, "on_each_pair's_order": {"agree": 3, "disagree": 0}, "mean_difference": -0.0333, "mean_absolute_difference_as_percent_of_the_mean_size": 1.9, "mean_absolute_difference_in_changes_between_members_as_percent_of_their_mean_size": 26.3}, "ωB97M-V against r²SCAN+rVV10": {"on_each_member's_sign": {"agree": 3, "disagree": 0}, "on_each_pair's_order": {"agree": 3, "disagree": 0}, "mean_difference": 0.1, "mean_absolute_difference_as_percent_of_the_mean_size": 2.4, "mean_absolute_difference_in_changes_between_members_as_percent_of_their_mean_size": 7.5}, "RPBE against r²SCAN+rVV10": {"on_each_member's_sign": {"agree": 3, "disagree": 0}, "on_each_pair's_order": {"agree": 3, "disagree": 0}, "mean_difference": -0.23, "mean_absolute_difference_as_percent_of_the_mean_size": 5.5, "mean_absolute_difference_in_changes_between_members_as_percent_of_their_mean_size": 30.0}}}]}